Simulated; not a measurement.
{"subject": "A step of wet etching: the Si–N bond of Si(NHSiH₃)₂(OH)–NHSiH₃, attacked in water by water, helped by ethylenediamine, with 3 further water molecules", "context": "The cluster is a free molecule that stands for one site of silicon nitride, with no lattice to hold it. The etchant is met in amine etchants and strippers. Clusters and etchants are crossed systematically, so this needn't be a workable etch, and one step's rate isn't a film's etch rate.", "cluster_smiles": "O[Si:1](N[SiH3])(N[SiH3])[NH:2][SiH3]", "etchant_smiles": "[OH2:3].NCCN", "numbered_atoms": "1 is the centre, 2 leaves it, and 3 or an atom like it attacks. Protons on N, O, S and halogens are free to move, so the names are of the starting forms.", "total_charge": 0, "method": {"search": "A learned potential (OrbMol-v2), with a correction for the solvent that we fitted to DFT, searched at random for the complexes, intermediates and saddles, with protons passing directly or by way of the other molecules. It kept only paths on which the named etchant breaks the named bond, though a water may bind the centre too, and which leave the cluster's other bonds whole. So an attack by another of the molecules, on another bond or on a capping group may be faster. Most of that search ran on a quicker network that we taught to copy the potential, which then refined the lowest. All structures are closed shells, so no path by way of radicals, or of the solid's own electrons and holes, was searched.", "structures_and_vibrations": "B3LYP-D4 in PySCF, in a C-PCM continuum of water with SMD's radii (but at least 2 Å for metals), then converged the lowest candidates, followed each saddle downhill to both its ends by relaxations in short steps, and gave the vibrations, by differences of its forces. Its basis is def2-SVP on H to F, and def2-TZVP on heavier atoms without the main groups' f functions, with diffuse functions on N, chalcogens and halogens. Every structure, vibration and energy here is from DFT or beyond. ", "energies": "Final energies are single points by PySCF, in the def2-TZVPD basis with density fitting, in SMD's continuum of water at 25 °C, with SMD18's radii for Br and I and at least 2 Å for each metal. Elements past Kr have def2's scalar-relativistic core potentials, and there is no other relativity, no spin–orbit coupling and no counterpoise correction. The second continuum is C-PCM, with 1.2 times the van der Waals radii (1.32 Å for H, and at least 2.4 Å for metals) and no surface tensions. The values in a vacuum are on the same structures. There most ions with two or more negative charges don't bind their last electrons, which only the basis holds in. CCSD(T) is a composite estimate of its basis limit in a vacuum, with ωB97M-V's solvation energy added: Hartree–Fock in quadruple zeta, MP2's correlation extrapolated from triple and quadruple zeta (both by PySCF), and Psi4's DLPNO-CCSD(T) less its local MP2 in triple zeta, with its normal cut-offs, but for a tight one on pairs and looser ones on triples. The bases are jun-cc-pV(n+d)Z for H, B to F and Al to Cl, cc-pwCVnZ for the d block, and aug-cc-pwCVnZ less its highest diffuse shell for the heavier p block, with core potentials from Cu on. The d block's outer cores and the heavier p block's d shells are correlated, and other cores are frozen. On 14 small reactions of ours, the local approximation was 0.014 eV (0.6% of their mean size) from canonical CCSD(T) on average, and at most 0.04 eV (3%), and bound every complex a little too weakly.", "charges_and_bond_orders": "Charges, Wiberg's bond orders (both in intrinsic atomic orbitals) and frontier levels are ωB97M-V's in SMD. Atoms are numbered by their lines in that point's own structure, and angles are in degrees.", "free_energies": "A free energy adds to each method's energy the zero-point and thermal terms of a rigid rotor and harmonic oscillator, with Grimme's free-rotor entropy for soft modes, at 1 mol/L. Each state is the lowest arrangement that was found for it, with no symmetry number or entropy of conformers, so values are for one bond. Changes of conformer and of hydrogen bonds, the moves of protons away from an intermediate's centre or within the reactants' and products' complexes, and a metal's uptake of water are all taken to be fast.", "barriers_and_rates": "The barrier is the largest rise in free energy along the path, from the separate reactants, their complex, or any intermediate that is reached before that rise's top. B3LYP-D4, with estimated thermal terms, judges which minima off the path are so reached. But where such a minimum seemed deep enough to raise the barrier, and its way in lay within about 30 kJ/mol of that top, ωB97M-V at 25 °C settles it for all methods. Every method's barrier is along the path that is lowest by ωB97M-V, which needn't be its own lowest. Rates are Eyring's, with no tunnelling or recrossing. The continuum is that of pure water at 25 °C at every temperature, which is a rough stand-in for a hot or concentrated bath, and its own entropy is counted in the energy. Bringing molecules together costs a gas's entropy here, so a barrier from the separate reactants probably grows too fast with temperature, by roughly 15 kJ/mol in 100 K, and these rates give no reliable activation energy."}, "known_errors": "These calculations missed their check against measurements, in every method. On 31 measured rates of molecules in water, ωB97M-V's barriers are 13 kJ/mol (17%) off on average, which is over a hundredfold in rate. It orders 49 of 53 clearly different pairs of molecules' rates rightly, but its differences are about as far off as the measured ones are large. Against 19 etch rates of Si, Ge and their compounds, each taken as one site's barrier, it's 27 kJ/mol (30%) off, and orders only 16 of 21 clear pairs rightly, so it doesn't predict selectivities. Its 22 activation energies are 30 kJ/mol (51%) too low on average. No molecule tested an oxidation, fluoride's attack on Si, or any bond of Si or Ge but Si–O, and nothing tested HfO₂, ZrO₂, a low-k film or any III–V compound but AlN. For Si–N bonds, ωB97M-V's barriers are 38 kJ/mol (40%) too low on average against six etch rates of silicon nitride, and they wrongly make it faster than silica in dilute HF. Water's own path also runs in such a bath, so a barrier above water's doesn't mean that this etchant slows the step. In our own tests, three new searches in place of the one, with an earlier and less thorough way of following them up, moved 102 barriers by 4 kJ/mol (6%) on average, 13 of them by over 10, and by at most 26. Converging and vibrating the structures again in a triple-zeta basis on every atom moved 21 smaller cases' barriers by 1.2 kJ/mol (1.4%) on average, and by at most 4. The forces leave out the grid's response. Adding it, on a finer grid, moved 34 structures' free energies by 0.3 kJ/mol on average (0.4% of a typical barrier), and by at most 3.", "separate_reactants": {"about": "The zero of every level is the cluster alone at 1 mol/L, and the etchant together with its waters at 1 mol/L, each in the continuum.", "cluster": {"centre": "Si2", "centre's_charge": 1.81, "centre's_neighbours": [{"atoms": "Si2–N7", "group": "NH(Si), which leaves", "length_ang": 1.717, "bond_order": 0.75, "charge": -1.2, "hydrogen_bonds_accepted": 0}, {"atoms": "Si2–O1", "group": "OH", "length_ang": 1.654, "bond_order": 0.74, "charge": -0.91, "hydrogen_bonds_accepted": 0, "angle_from_the_leaving_atom": 113}, {"atoms": "Si2–N3", "group": "NH(Si)", "length_ang": 1.715, "bond_order": 0.76, "charge": -1.2, "hydrogen_bonds_accepted": 0, "angle_from_the_leaving_atom": 108}, {"atoms": "Si2–N5", "group": "NH(Si)", "length_ang": 1.712, "bond_order": 0.77, "charge": -1.2, "hydrogen_bonds_accepted": 0, "angle_from_the_leaving_atom": 109}], "highest_filled_eV": -9.811, "lowest_empty_eV": 0.802}, "etchant_with_its_waters": {"molecules": "C₂H₈N₂ + 4 H₂O", "highest_filled_eV": -9.673}}, "mechanism": "associative: the centre takes a new group, and the bond breaks afterwards", "lowest_path_found": [{"point": "the reactants' complex", "molecules": "Si₄H₁₂N₃O⁻ + C₂H₉N₂⁺ + 4 H₂O", "free_energy_at_25_C_kJ_per_mol": {"ωB97M-V": 14.1, "PBE0-D3(BJ)": 5.4, "r²SCAN-D4": 6.0, "LC-ωPBE-D3(BJ)": 10.5, "ωB97M-V in C-PCM": 15.2}, "energy_without_thermal_terms_by_ωB97M-V_kJ_per_mol": -53.0, "centre": "Si2", "centre's_charge": 1.76, "centre's_neighbours": [{"atoms": "Si2–N7", "group": "NH(Si), which leaves", "length_ang": 1.736, "bond_order": 0.71, "charge": -1.19, "hydrogen_bonds_accepted": 0}, {"atoms": "Si2–O1", "group": "O", "length_ang": 1.603, "bond_order": 0.9, "charge": -1.02, "hydrogen_bonds_accepted": 3, "angle_from_the_leaving_atom": 115}, {"atoms": "Si2–N3", "group": "NH(Si)", "length_ang": 1.739, "bond_order": 0.71, "charge": -1.2, "hydrogen_bonds_accepted": 0, "angle_from_the_leaving_atom": 105}, {"atoms": "Si2–N5", "group": "NH(Si)", "length_ang": 1.732, "bond_order": 0.74, "charge": -1.2, "hydrogen_bonds_accepted": 0, "angle_from_the_leaving_atom": 104}]}, {"point": "saddle 1", "what": "Between the two ends of its descents, Si2–O16 forms.", "unstable_mode_per_cm": "66i", "that_mode_mostly_changes": ["Si2–O16"], "free_energy_at_25_C_kJ_per_mol": {"ωB97M-V": 59.9, "PBE0-D3(BJ)": 66.5, "r²SCAN-D4": 60.0, "LC-ωPBE-D3(BJ)": 65.3, "ωB97M-V in C-PCM": 62.8}, "energy_without_thermal_terms_by_ωB97M-V_kJ_per_mol": -14.5, "centre": "Si2", "centre's_charge": 1.76, "centre's_neighbours": [{"atoms": "Si2–N7", "group": "NH(Si), which leaves", "length_ang": 1.722, "bond_order": 0.77, "charge": -1.18, "hydrogen_bonds_accepted": 0}, {"atoms": "Si2–O1", "group": "OH", "length_ang": 1.687, "bond_order": 0.67, "charge": -0.91, "hydrogen_bonds_accepted": 0, "angle_from_the_leaving_atom": 102}, {"atoms": "Si2–N3", "group": "NH(Si)", "length_ang": 1.745, "bond_order": 0.73, "charge": -1.16, "hydrogen_bonds_accepted": 1, "angle_from_the_leaving_atom": 116}, {"atoms": "Si2–N5", "group": "NH(Si)", "length_ang": 1.731, "bond_order": 0.74, "charge": -1.17, "hydrogen_bonds_accepted": 1, "angle_from_the_leaving_atom": 118}, {"atoms": "Si2–O16", "group": "OH₂", "length_ang": 2.467, "bond_order": 0.15, "charge": -0.78, "hydrogen_bonds_accepted": 0, "angle_from_the_leaving_atom": 79}]}, {"point": "intermediate 1", "what": "an adduct", "molecules": "Si₄H₁₅N₃O₂ + C₂H₈N₂ + 3 H₂O", "free_energy_at_25_C_kJ_per_mol": {"ωB97M-V": 55.3, "PBE0-D3(BJ)": 57.5, "r²SCAN-D4": 49.7, "LC-ωPBE-D3(BJ)": 56.5, "ωB97M-V in C-PCM": 59.1}, "energy_without_thermal_terms_by_ωB97M-V_kJ_per_mol": -21.3, "centre": "Si2", "centre's_charge": 1.73, "centre's_neighbours": [{"atoms": "Si2–N7", "group": "NH(Si), which leaves", "length_ang": 1.74, "bond_order": 0.74, "charge": -1.17, "hydrogen_bonds_accepted": 0}, {"atoms": "Si2–O1", "group": "OH", "length_ang": 1.743, "bond_order": 0.58, "charge": -0.91, "hydrogen_bonds_accepted": 0, "angle_from_the_leaving_atom": 95}, {"atoms": "Si2–N3", "group": "NH(Si)", "length_ang": 1.769, "bond_order": 0.7, "charge": -1.16, "hydrogen_bonds_accepted": 1, "angle_from_the_leaving_atom": 119}, {"atoms": "Si2–N5", "group": "NH(Si)", "length_ang": 1.751, "bond_order": 0.72, "charge": -1.16, "hydrogen_bonds_accepted": 1, "angle_from_the_leaving_atom": 121}, {"atoms": "Si2–O16", "group": "OH₂", "length_ang": 1.982, "bond_order": 0.36, "charge": -0.73, "hydrogen_bonds_accepted": 0, "angle_from_the_leaving_atom": 86}]}, {"point": "saddle 2", "what": "Between the two ends of its descents, H44 moves from O16 to N13.", "unstable_mode_per_cm": "318i", "that_mode_mostly_changes": ["N13–H44", "O16–H44"], "free_energy_at_25_C_kJ_per_mol": {"ωB97M-V": 54.7, "PBE0-D3(BJ)": 55.0, "r²SCAN-D4": 46.0, "LC-ωPBE-D3(BJ)": 54.3, "ωB97M-V in C-PCM": 59.0}, "energy_without_thermal_terms_by_ωB97M-V_kJ_per_mol": -20.5, "note": "By ωB97M-V, with the thermal terms, it lies under a neighbouring minimum, and so is no barrier from that side.", "centre": "Si2", "centre's_charge": 1.72, "centre's_neighbours": [{"atoms": "Si2–N7", "group": "NH(Si), which leaves", "length_ang": 1.744, "bond_order": 0.74, "charge": -1.17, "hydrogen_bonds_accepted": 0}, {"atoms": "Si2–O1", "group": "OH", "length_ang": 1.755, "bond_order": 0.56, "charge": -0.91, "hydrogen_bonds_accepted": 0, "angle_from_the_leaving_atom": 94}, {"atoms": "Si2–N3", "group": "NH(Si)", "length_ang": 1.773, "bond_order": 0.69, "charge": -1.16, "hydrogen_bonds_accepted": 1, "angle_from_the_leaving_atom": 119}, {"atoms": "Si2–N5", "group": "NH(Si)", "length_ang": 1.755, "bond_order": 0.71, "charge": -1.16, "hydrogen_bonds_accepted": 1, "angle_from_the_leaving_atom": 121}, {"atoms": "Si2–O16", "group": "OH₂", "length_ang": 1.929, "bond_order": 0.39, "charge": -0.76, "hydrogen_bonds_accepted": 0, "angle_from_the_leaving_atom": 87}], "other_changing_bonds": [{"atoms": "N13–H44", "length_ang": 1.401, "bond_order": 0.34}, {"atoms": "O16–H44", "length_ang": 1.129, "bond_order": 0.51}]}, {"point": "intermediate 2", "what": "an adduct", "molecules": "Si₄H₁₄N₃O₂⁻ + C₂H₉N₂⁺ + 3 H₂O", "free_energy_at_25_C_kJ_per_mol": {"ωB97M-V": 44.2, "PBE0-D3(BJ)": 47.3, "r²SCAN-D4": 39.5, "LC-ωPBE-D3(BJ)": 46.2, "ωB97M-V in C-PCM": 45.4}, "energy_without_thermal_terms_by_ωB97M-V_kJ_per_mol": -41.8, "centre": "Si2", "centre's_charge": 1.72, "centre's_neighbours": [{"atoms": "Si2–N7", "group": "NH(Si), which leaves", "length_ang": 1.781, "bond_order": 0.67, "charge": -1.15, "hydrogen_bonds_accepted": 1}, {"atoms": "Si2–O1", "group": "OH", "length_ang": 1.822, "bond_order": 0.49, "charge": -0.88, "hydrogen_bonds_accepted": 1, "angle_from_the_leaving_atom": 86}, {"atoms": "Si2–N3", "group": "NH(Si)", "length_ang": 1.757, "bond_order": 0.72, "charge": -1.17, "hydrogen_bonds_accepted": 0, "angle_from_the_leaving_atom": 119}, {"atoms": "Si2–N5", "group": "NH(Si)", "length_ang": 1.754, "bond_order": 0.72, "charge": -1.17, "hydrogen_bonds_accepted": 0, "angle_from_the_leaving_atom": 121}, {"atoms": "Si2–O16", "group": "OH", "length_ang": 1.812, "bond_order": 0.51, "charge": -0.9, "hydrogen_bonds_accepted": 1, "angle_from_the_leaving_atom": 91}]}, {"point": "saddle 3", "what": "Between the two ends of its descents, H33 moves from N10 to N7.", "unstable_mode_per_cm": "886i", "that_mode_mostly_changes": ["N10–H33", "N7–H33"], "free_energy_at_25_C_kJ_per_mol": {"ωB97M-V": 63.4, "PBE0-D3(BJ)": 59.8, "r²SCAN-D4": 52.2, "LC-ωPBE-D3(BJ)": 60.9, "ωB97M-V in C-PCM": 67.8}, "energy_without_thermal_terms_by_ωB97M-V_kJ_per_mol": -10.7, "centre": "Si2", "centre's_charge": 1.74, "centre's_neighbours": [{"atoms": "Si2–N7", "group": "NH₂(Si), which leaves", "length_ang": 1.839, "bond_order": 0.55, "charge": -1.03, "hydrogen_bonds_accepted": 0}, {"atoms": "Si2–O1", "group": "OH", "length_ang": 1.781, "bond_order": 0.53, "charge": -0.91, "hydrogen_bonds_accepted": 0, "angle_from_the_leaving_atom": 85}, {"atoms": "Si2–N3", "group": "NH(Si)", "length_ang": 1.747, "bond_order": 0.75, "charge": -1.17, "hydrogen_bonds_accepted": 0, "angle_from_the_leaving_atom": 118}, {"atoms": "Si2–N5", "group": "NH(Si)", "length_ang": 1.744, "bond_order": 0.75, "charge": -1.17, "hydrogen_bonds_accepted": 0, "angle_from_the_leaving_atom": 117}, {"atoms": "Si2–O16", "group": "OH", "length_ang": 1.812, "bond_order": 0.5, "charge": -0.86, "hydrogen_bonds_accepted": 2, "angle_from_the_leaving_atom": 86}], "other_changing_bonds": [{"atoms": "N7–H33", "length_ang": 1.235, "bond_order": 0.49}, {"atoms": "N10–H33", "length_ang": 1.382, "bond_order": 0.36}]}, {"point": "intermediate 3", "what": "an adduct", "molecules": "Si₄H₁₅N₃O₂ + C₂H₈N₂ + 3 H₂O", "free_energy_at_25_C_kJ_per_mol": {"ωB97M-V": 28.7, "PBE0-D3(BJ)": 35.2, "r²SCAN-D4": 26.0, "LC-ωPBE-D3(BJ)": 33.1, "ωB97M-V in C-PCM": 26.4}, "energy_without_thermal_terms_by_ωB97M-V_kJ_per_mol": -46.2, "centre": "Si2", "centre's_charge": 1.75, "centre's_neighbours": [{"atoms": "Si2–N7", "group": "NH₂(Si), which leaves", "length_ang": 2.136, "bond_order": 0.33, "charge": -0.95, "hydrogen_bonds_accepted": 0}, {"atoms": "Si2–O1", "group": "OH", "length_ang": 1.727, "bond_order": 0.6, "charge": -0.92, "hydrogen_bonds_accepted": 0, "angle_from_the_leaving_atom": 178}, {"atoms": "Si2–N3", "group": "NH(Si)", "length_ang": 1.74, "bond_order": 0.74, "charge": -1.17, "hydrogen_bonds_accepted": 0, "angle_from_the_leaving_atom": 88}, {"atoms": "Si2–N5", "group": "NH(Si)", "length_ang": 1.747, "bond_order": 0.72, "charge": -1.17, "hydrogen_bonds_accepted": 0, "angle_from_the_leaving_atom": 87}, {"atoms": "Si2–O16", "group": "OH", "length_ang": 1.68, "bond_order": 0.7, "charge": -0.92, "hydrogen_bonds_accepted": 0, "angle_from_the_leaving_atom": 81}]}, {"point": "saddle 4", "what": "Between the two ends of its descents, Si2–N7 breaks.", "unstable_mode_per_cm": "102i", "that_mode_mostly_changes": ["Si2–N7"], "free_energy_at_25_C_kJ_per_mol": {"ωB97M-V": 26.1, "PBE0-D3(BJ)": 32.9, "r²SCAN-D4": 24.2, "LC-ωPBE-D3(BJ)": 32.7, "ωB97M-V in C-PCM": 27.0}, "energy_without_thermal_terms_by_ωB97M-V_kJ_per_mol": -43.5, "note": "By ωB97M-V, with the thermal terms, it lies under a neighbouring minimum, and so is no barrier from that side.", "centre": "Si2", "centre's_charge": 1.77, "centre's_neighbours": [{"atoms": "Si2–N7", "group": "NH₂(Si), which leaves", "length_ang": 2.431, "bond_order": 0.21, "charge": -0.97, "hydrogen_bonds_accepted": 0}, {"atoms": "Si2–O1", "group": "OH", "length_ang": 1.689, "bond_order": 0.66, "charge": -0.93, "hydrogen_bonds_accepted": 0, "angle_from_the_leaving_atom": 179}, {"atoms": "Si2–N3", "group": "NH(Si)", "length_ang": 1.724, "bond_order": 0.77, "charge": -1.17, "hydrogen_bonds_accepted": 0, "angle_from_the_leaving_atom": 84}, {"atoms": "Si2–N5", "group": "NH(Si)", "length_ang": 1.731, "bond_order": 0.75, "charge": -1.18, "hydrogen_bonds_accepted": 0, "angle_from_the_leaving_atom": 82}, {"atoms": "Si2–O16", "group": "OH", "length_ang": 1.681, "bond_order": 0.69, "charge": -0.87, "hydrogen_bonds_accepted": 1, "angle_from_the_leaving_atom": 79}]}, {"point": "the products' complex", "molecules": "Si₃H₉N₂O₂⁻ + C₂H₉N₂⁺ + SiH₅N + 3 H₂O", "free_energy_at_25_C_kJ_per_mol": {"ωB97M-V": -6.6, "PBE0-D3(BJ)": -11.4, "r²SCAN-D4": -17.1, "LC-ωPBE-D3(BJ)": -5.9, "ωB97M-V in C-PCM": -1.8}, "energy_without_thermal_terms_by_ωB97M-V_kJ_per_mol": -69.7, "centre": "Si2", "centre's_charge": 1.79, "centre's_neighbours": [{"atoms": "Si2–N7", "group": "NH₂(Si), which leaves", "length_ang": 3.821, "bond_order": 0, "charge": -1.0, "hydrogen_bonds_accepted": 1}, {"atoms": "Si2–O1", "group": "O", "length_ang": 1.599, "bond_order": 0.91, "charge": -1.06, "hydrogen_bonds_accepted": 3}, {"atoms": "Si2–N3", "group": "NH(Si)", "length_ang": 1.734, "bond_order": 0.74, "charge": -1.19, "hydrogen_bonds_accepted": 0}, {"atoms": "Si2–N5", "group": "NH(Si)", "length_ang": 1.73, "bond_order": 0.73, "charge": -1.2, "hydrogen_bonds_accepted": 0}, {"atoms": "Si2–O15", "group": "OH", "length_ang": 1.669, "bond_order": 0.68, "charge": -0.91, "hydrogen_bonds_accepted": 1}]}], "barrier": {"at_25_C_kJ_per_mol": {"ωB97M-V": 63.4, "PBE0-D3(BJ)": 66.5, "r²SCAN-D4": 60.0, "LC-ωPBE-D3(BJ)": 65.3, "ωB97M-V in C-PCM": 67.8}, "range_over_the_methods_kJ_per_mol": 7.8, "that_range_as_percent_of_ωB97M-V's_barrier": 12, "by_ωB97M-V_it_runs": "from the separate reactants to saddle 3", "its_parts_by_ωB97M-V_kJ_per_mol": {"energy_in_a_vacuum": -17.4, "the_continuum": 6.7, "zero_point_energy": 11.0, "thermal_enthalpy": -5.4, "minus_T_times_entropy": 68.5}, "the_same_rise_by_the_structures'_B3LYP-D4_kJ_per_mol": 72.2}, "rates": [{"celsius": 25, "barrier_by_ωB97M-V_kJ_per_mol": 63.4, "log10_of_the_rate_per_second_with_1_mol_per_L_of_etchant": {"ωB97M-V": 1.7, "PBE0-D3(BJ)": 1.1, "r²SCAN-D4": 2.3, "LC-ωPBE-D3(BJ)": 1.3, "ωB97M-V in C-PCM": 0.9}, "log10_of_the_dilute_rate_constant_from_the_separate_reactants_by_ωB97M-V_L_per_mol_s": 1.7}, {"celsius": 80, "barrier_by_ωB97M-V_kJ_per_mol": 76.0, "log10_of_the_rate_per_second_with_1_mol_per_L_of_etchant": {"ωB97M-V": 1.6, "PBE0-D3(BJ)": 1.3, "r²SCAN-D4": 2.3, "LC-ωPBE-D3(BJ)": 1.5, "ωB97M-V in C-PCM": 1.0}}], "another_path": {"mechanism": "associative: the centre takes a new group, and the bond breaks afterwards", "points": ["the reactants' complex", {"point": "saddle 5", "what": "Between the two ends of its descents, Si2–O16 forms and H44 moves from O16 to N13.", "unstable_mode_per_cm": "645i", "that_mode_mostly_changes": ["N13–H44", "O16–H44"], "free_energy_at_25_C_kJ_per_mol": {"ωB97M-V": 55.2, "PBE0-D3(BJ)": 53.3, "r²SCAN-D4": 45.5, "LC-ωPBE-D3(BJ)": 53.2, "ωB97M-V in C-PCM": 59.1}, "energy_without_thermal_terms_by_ωB97M-V_kJ_per_mol": -13.9, "centre": "Si2", "centre's_charge": 1.72, "centre's_neighbours": [{"atoms": "Si2–N7", "group": "NH(Si), which leaves", "length_ang": 1.734, "bond_order": 0.76, "charge": -1.17, "hydrogen_bonds_accepted": 0}, {"atoms": "Si2–O1", "group": "OH", "length_ang": 1.667, "bond_order": 0.71, "charge": -0.89, "hydrogen_bonds_accepted": 1, "angle_from_the_leaving_atom": 120}, {"atoms": "Si2–N3", "group": "NH(Si)", "length_ang": 1.785, "bond_order": 0.63, "charge": -1.18, "hydrogen_bonds_accepted": 0, "angle_from_the_leaving_atom": 98}, {"atoms": "Si2–N5", "group": "NH(Si)", "length_ang": 1.755, "bond_order": 0.71, "charge": -1.16, "hydrogen_bonds_accepted": 1, "angle_from_the_leaving_atom": 119}, {"atoms": "Si2–O16", "group": "OH₂", "length_ang": 2.152, "bond_order": 0.28, "charge": -0.76, "hydrogen_bonds_accepted": 1, "angle_from_the_leaving_atom": 84}], "other_changing_bonds": [{"atoms": "N13–H44", "length_ang": 1.342, "bond_order": 0.39}, {"atoms": "O16–H44", "length_ang": 1.171, "bond_order": 0.47}]}, "intermediate 2", "saddle 3", "intermediate 3", "saddle 4", "the products' complex"], "barrier_at_25_C_kJ_per_mol": {"ωB97M-V": 63.4, "PBE0-D3(BJ)": 59.8, "r²SCAN-D4": 52.2, "LC-ωPBE-D3(BJ)": 60.9, "ωB97M-V in C-PCM": 67.8}}, "net_reaction": {"about": "That bond's reaction with the neutral reagent, between separate molecules in the continuum with no explicit water, each at 1 mol/L but for water, which is pure. Against eight measured equilibria, ωB97M-V's net reactions are 28 kJ/mol (109%) too favourable for the four in which HF replaces a borate's OH, and 6 (47%) off on average for the rest.", "smiles": "O + O[Si](N[SiH3])(N[SiH3])N[SiH3] >> N[SiH3] + O[Si](O)(N[SiH3])N[SiH3]", "free_energy_at_25_C_kJ_per_mol": {"ωB97M-V": -36.5, "PBE0-D3(BJ)": -31.5, "r²SCAN-D4": -39.7, "LC-ωPBE-D3(BJ)": -28.9, "CCSD(T)": -36.4, "ωB97M-V in C-PCM": -41.7}, "energy_without_thermal_terms_by_ωB97M-V_kJ_per_mol": -18.3}, "other_saddles_or_held_points": {"about": "These are the structures' own B3LYP-D4 energies, with no thermal terms, above the reactants' complex. None is on the paths above.", "list": [{"between": ["intermediate 2", "an adduct"], "is_a_saddle": true, "energy_kJ_per_mol": 60.9, "changing_bonds_ang": ["N–H 1.25", "N–H 1.37"]}]}, "starts_in_the_search": 10192, "series": ["Si(OH)–NHSiH₃, with NHSiH₃ or OSiH₃ on the centre, in which what changes is the number of OSiH₃ groups on the centre", "Si(OH)–NHSiH₃, with OH or NHSiH₃ on the centre, in which what changes is the number of NHSiH₃ groups on the centre", "Si(NHSiH₃)₂(OH)–NHSiH₃ with each etchant"], "structures_ang": {"the separate cluster": ["O -1.642 1.956 1.097", "Si -0.668 0.777 0.466", "N 0.678 0.468 1.483", "Si 1.317 -1.089 1.892", "N -0.124 1.355 -1.051", "Si 1.510 1.366 -1.620", "N -1.495 -0.709 0.227", "Si -1.572 -1.609 -1.249", "H -2.091 1.777 1.937", "H 1.152 1.270 1.901", "H 2.598 -0.873 2.610", "H 1.571 -1.911 0.683", "H 0.411 -1.870 2.775", "H -0.816 1.770 -1.677", "H 2.138 0.027 -1.495", "H 1.485 1.760 -3.050", "H 2.373 2.328 -0.883", "H -2.014 -1.101 1.014", "H -2.256 -2.893 -0.956", "H -2.333 -0.905 -2.315", "H -0.219 -1.894 -1.790"], "the reactants' complex": ["O 0.585 0.738 0.763", "Si 1.589 0.549 -0.472", "N 1.188 1.666 -1.743", "Si -0.296 2.470 -2.084", "N 3.248 0.728 -0.008", "Si 4.576 -0.173 -0.634", "N 1.525 -1.013 -1.228", "Si 0.956 -1.338 -2.820", "O -2.896 2.732 1.070", "N -2.088 -3.059 1.067", "C -1.764 -2.280 -0.136", "C -2.479 -0.937 -0.162", "N -1.992 -0.014 0.893", "O -1.573 -1.644 3.410", "O 1.012 -0.683 2.938", "O -0.253 3.043 1.678", "H -2.095 -0.421 1.836", "H 1.961 1.902 -2.367", "H -1.433 1.667 -1.578", "H -0.441 2.647 -3.553", "H -0.402 3.826 -1.475", "H 3.476 1.471 0.653", "H 4.627 -0.157 -2.121", "H 5.830 0.437 -0.119", "H 4.565 -1.603 -0.223", "H 1.722 -1.830 -0.650", "H 1.796 -0.706 -3.872", "H 0.990 -2.810 -3.024", "H -0.440 -0.879 -3.054", "H -1.945 2.947 1.258", "H -3.074 3.122 0.201", "H -1.544 -3.924 1.075", "H -3.071 -3.342 1.050", "H -2.032 -2.811 -1.068", "H -0.677 -2.113 -0.161", "H -2.308 -0.447 -1.129", "H -3.564 -1.069 -0.031", "H -2.499 0.893 0.885", "H -0.958 0.228 0.774", "H -0.646 -1.329 3.307", "H -1.732 -2.230 2.616", "H 0.884 -0.117 2.114", "H 1.342 -0.075 3.616", "H 0.128 2.184 1.306", "H 0.202 3.753 1.203"], "saddle 1": ["O -1.661 2.848 0.052", "Si -0.769 1.529 0.610", "N -1.505 1.187 2.155", "Si -0.728 0.695 3.633", "N -1.163 0.473 -0.704", "Si -2.517 0.642 -1.772", "N 0.822 2.183 0.664", "Si 1.328 3.688 -0.010", "O -1.078 -2.755 1.315", "N 1.381 -1.901 -2.952", "C 1.382 -2.621 -1.669", "C 2.605 -2.281 -0.826", "N 2.593 -0.890 -0.349", "O 1.036 0.841 -2.744", "O -3.222 -1.074 1.586", "O 0.516 -0.447 1.337", "H -1.835 3.571 0.670", "H -2.281 1.828 2.336", "H -1.538 1.290 4.732", "H 0.660 1.196 3.774", "H -0.734 -0.773 3.835", "H -0.803 -0.476 -0.632", "H -3.809 0.861 -1.072", "H -2.617 -0.625 -2.543", "H -2.335 1.758 -2.733", "H 1.560 1.617 1.074", "H 2.799 3.786 0.175", "H 1.028 3.805 -1.461", "H 0.699 4.862 0.654", "H -1.086 -3.131 0.422", "H 0.001 -1.285 1.333", "H 0.565 -2.177 -3.503", "H 2.197 -2.175 -3.506", "H 1.360 -3.717 -1.810", "H 0.467 -2.346 -1.120", "H 2.615 -2.944 0.054", "H 3.516 -2.511 -1.412", "H 3.457 -0.687 0.157", "H 2.562 -0.237 -1.135", "H 0.366 0.887 -2.033", "H 1.189 -0.145 -2.846", "H -3.725 -1.233 2.399", "H -2.672 -0.274 1.778", "H 1.292 -0.607 0.702", "H -1.918 -2.236 1.384"], "intermediate 1": ["O -1.520 2.680 0.083", "Si -0.610 1.290 0.612", "N -1.430 1.094 2.166", "Si -0.668 0.606 3.650", "N -1.174 0.393 -0.782", "Si -2.554 0.807 -1.737", "N 0.927 2.107 0.580", "Si 1.206 3.686 -0.043", "O -1.083 -2.591 1.260", "N 1.508 -1.970 -2.924", "C 1.434 -2.655 -1.624", "C 2.581 -2.259 -0.704", "N 2.512 -0.846 -0.292", "O 0.994 0.765 -2.823", "O -3.288 -1.027 1.644", "O 0.413 -0.322 1.146", "H -1.738 3.339 0.755", "H -2.140 1.812 2.323", "H -1.487 1.164 4.760", "H 0.718 1.117 3.807", "H -0.633 -0.867 3.817", "H -0.910 -0.589 -0.837", "H -3.791 1.075 -0.960", "H -2.830 -0.372 -2.607", "H -2.322 1.967 -2.635", "H 1.755 1.619 0.912", "H 2.668 3.946 0.073", "H 0.840 3.846 -1.475", "H 0.508 4.766 0.707", "H -1.129 -3.012 0.389", "H -0.111 -1.165 1.185", "H 0.750 -2.295 -3.528", "H 2.375 -2.226 -3.403", "H 1.453 -3.755 -1.731", "H 0.473 -2.393 -1.152", "H 2.534 -2.880 0.203", "H 3.540 -2.485 -1.205", "H 3.335 -0.604 0.264", "H 2.528 -0.230 -1.108", "H 0.313 0.797 -2.120", "H 1.209 -0.209 -2.886", "H -3.768 -1.190 2.470", "H -2.698 -0.253 1.837", "H 1.268 -0.534 0.550", "H -1.960 -2.146 1.380"], "saddle 2": ["O -1.500 2.662 0.087", "Si -0.583 1.262 0.616", "N -1.423 1.083 2.167", "Si -0.660 0.589 3.647", "N -1.162 0.389 -0.792", "Si -2.538 0.833 -1.739", "N 0.940 2.112 0.578", "Si 1.187 3.690 -0.056", "O -1.060 -2.606 1.276", "N 1.517 -1.980 -2.924", "C 1.404 -2.650 -1.620", "C 2.529 -2.251 -0.674", "N 2.460 -0.830 -0.280", "O 1.022 0.758 -2.807", "O -3.270 -1.037 1.634", "O 0.425 -0.301 1.126", "H -1.725 3.313 0.765", "H -2.127 1.805 2.323", "H -1.480 1.135 4.762", "H 0.725 1.105 3.810", "H -0.616 -0.885 3.805", "H -0.915 -0.596 -0.855", "H -3.776 1.102 -0.961", "H -2.830 -0.332 -2.623", "H -2.296 1.998 -2.626", "H 1.776 1.640 0.913", "H 2.647 3.974 0.045", "H 0.810 3.840 -1.486", "H 0.485 4.768 0.693", "H -1.101 -3.035 0.408", "H -0.095 -1.142 1.179", "H 0.768 -2.300 -3.542", "H 2.391 -2.248 -3.381", "H 1.422 -3.751 -1.713", "H 0.433 -2.380 -1.177", "H 2.456 -2.858 0.240", "H 3.502 -2.479 -1.145", "H 3.285 -0.578 0.269", "H 2.467 -0.222 -1.104", "H 0.327 0.781 -2.116", "H 1.228 -0.217 -2.889", "H -3.758 -1.203 2.455", "H -2.681 -0.263 1.836", "H 1.328 -0.535 0.490", "H -1.937 -2.161 1.386"], "intermediate 2": ["O 0.626 -2.266 -0.556", "Si -0.669 -1.101 -1.089", "N -1.164 -2.129 -2.426", "Si -2.628 -2.005 -3.315", "N -1.472 -1.250 0.462", "Si -1.371 -2.521 1.607", "N 0.652 0.068 -1.335", "Si 2.203 -0.393 -1.951", "O -1.956 2.175 0.338", "N 1.110 0.707 1.459", "C 2.059 1.839 1.638", "C 1.796 2.986 0.674", "N 0.443 3.538 0.803", "O -1.425 1.174 2.812", "O 2.316 -1.924 1.515", "O -1.904 0.149 -1.531", "H 0.491 -3.193 -0.792", "H -0.610 -2.960 -2.621", "H -2.717 -0.801 -4.188", "H -2.704 -3.192 -4.214", "H -3.857 -2.016 -2.475", "H -2.279 -0.644 0.590", "H -2.594 -2.460 2.455", "H -1.325 -3.878 0.995", "H -0.214 -2.442 2.539", "H 0.352 0.985 -1.664", "H 2.166 -1.484 -2.960", "H 3.172 -0.779 -0.896", "H 2.771 0.808 -2.630", "H 0.217 0.860 1.967", "H -1.052 2.597 0.400", "H 1.526 -0.186 1.784", "H 0.893 0.543 0.442", "H 1.990 2.173 2.683", "H 3.074 1.455 1.468", "H 2.583 3.741 0.855", "H 1.927 2.633 -0.361", "H 0.340 4.332 0.167", "H -1.897 1.462 -0.347", "H -1.393 1.947 3.396", "H -1.758 1.524 1.944", "H 1.699 -2.103 0.751", "H 1.989 -2.485 2.233", "H 0.306 3.916 1.744", "H -1.714 0.601 -2.365"], "saddle 3": ["O 0.715 -2.838 -0.131", "Si -0.515 -1.604 -0.502", "N -1.028 -2.381 -1.979", "Si -2.043 -1.765 -3.225", "N -1.252 -1.852 1.060", "Si -0.737 -2.995 2.238", "N 0.901 -0.434 -0.583", "Si 2.406 -1.039 -1.306", "O -1.631 1.752 1.243", "N 1.395 0.191 1.910", "C 2.401 1.264 2.039", "C 2.039 2.498 1.224", "N 0.765 3.087 1.659", "O -2.592 3.581 -0.645", "O -1.080 1.976 -2.398", "O -1.573 -0.172 -0.839", "H 0.558 -3.730 -0.467", "H -0.604 -3.282 -2.195", "H -1.501 -0.564 -3.918", "H -2.187 -2.836 -4.248", "H -3.409 -1.409 -2.754", "H -2.018 -1.242 1.336", "H -1.694 -2.889 3.379", "H -0.772 -4.411 1.784", "H 0.617 -2.743 2.803", "H 0.632 0.467 -0.988", "H 2.179 -1.975 -2.425", "H 3.277 -1.627 -0.268", "H 3.092 0.164 -1.849", "H 0.506 0.466 2.333", "H -1.508 1.067 0.550", "H 1.702 -0.649 2.406", "H 1.138 -0.146 0.594", "H 2.533 1.542 3.100", "H 3.363 0.870 1.679", "H 2.881 3.209 1.307", "H 1.948 2.233 0.159", "H 0.570 3.929 1.113", "H -0.732 2.170 1.387", "H -2.339 3.006 0.114", "H -2.130 3.144 -1.393", "H -1.280 1.150 -1.884", "H -1.310 1.763 -3.314", "H 0.836 3.396 2.632", "H -2.520 -0.340 -0.738"], "intermediate 3": ["O 0.648 1.856 1.263", "Si -0.804 1.083 0.735", "N -1.776 2.418 1.285", "Si -1.213 3.764 2.200", "N -0.316 0.983 -0.940", "Si 0.899 1.988 -1.638", "N -2.614 0.121 0.136", "Si -3.550 -0.599 1.469", "O 2.812 -0.016 1.398", "N 1.647 -1.577 -0.435", "C 2.366 -1.795 -1.693", "C 1.613 -2.587 -2.761", "N 0.357 -1.930 -3.158", "O 1.334 -0.531 3.605", "O -1.676 -2.241 -1.347", "O -0.688 -0.310 1.666", "H 1.444 1.292 1.309", "H -2.768 2.442 1.066", "H -0.253 4.646 1.485", "H -2.411 4.595 2.512", "H -0.589 3.393 3.498", "H -0.932 0.543 -1.619", "H 0.831 1.782 -3.112", "H 0.705 3.441 -1.383", "H 2.281 1.648 -1.213", "H -3.177 0.751 -0.444", "H -3.091 -1.985 1.684", "H -3.429 0.212 2.696", "H -4.982 -0.626 1.070", "H 3.760 0.089 1.233", "H 2.012 -0.337 2.911", "H 0.808 -1.014 -0.596", "H 2.449 -0.653 0.680", "H 2.644 -0.808 -2.100", "H 3.309 -2.322 -1.475", "H 1.366 -3.589 -2.369", "H 2.295 -2.734 -3.619", "H -0.047 -2.416 -3.961", "H -2.311 -0.651 -0.488", "H 1.347 0.240 4.191", "H 0.007 -0.316 2.359", "H 0.545 -0.975 -3.476", "H -1.286 -2.727 -0.606", "H -0.906 -2.083 -1.982", "H 1.339 -2.466 -0.037"], "saddle 4": ["O 0.929 2.066 1.483", "Si -0.490 1.237 1.094", "N -1.561 2.440 1.707", "Si -1.095 3.868 2.560", "N -0.247 1.057 -0.611", "Si 0.789 2.082 -1.540", "N -2.551 0.057 0.574", "Si -3.618 -0.431 1.883", "O 3.120 0.392 1.418", "N 1.964 -1.341 -0.301", "C 2.697 -1.545 -1.552", "C 1.996 -2.398 -2.607", "N 0.726 -1.800 -3.053", "O -0.725 -2.813 1.195", "O -1.400 -2.012 -1.371", "O -0.287 -0.170 1.991", "H 1.760 1.534 1.461", "H -2.558 2.361 1.529", "H -0.280 4.816 1.757", "H -2.354 4.567 2.937", "H -0.342 3.583 3.809", "H -0.884 0.486 -1.160", "H 0.533 1.774 -2.972", "H 0.525 3.529 -1.323", "H 2.232 1.855 -1.278", "H -3.025 0.679 -0.088", "H -4.221 0.801 2.442", "H -4.711 -1.322 1.411", "H -2.850 -1.141 2.926", "H 3.886 0.777 0.968", "H -0.956 -2.648 0.253", "H 1.085 -0.847 -0.472", "H 2.741 -0.295 0.767", "H 2.925 -0.554 -1.980", "H 3.666 -2.016 -1.319", "H 1.776 -3.395 -2.188", "H 2.698 -2.547 -3.448", "H 0.362 -2.325 -3.851", "H -2.210 -0.735 0.013", "H -0.562 -1.907 1.537", "H 0.525 -0.163 2.519", "H 0.889 -0.850 -3.399", "H -2.023 -2.562 -1.868", "H -0.591 -1.907 -1.975", "H 1.719 -2.237 0.124"], "the products' complex": ["O 0.255 -0.336 -0.764", "Si -0.125 -0.842 0.704", "N -1.183 -2.211 0.821", "Si -2.901 -2.289 0.680", "N 1.348 -1.240 1.520", "Si 2.942 -0.982 0.917", "N -1.868 -0.149 4.033", "Si -1.528 -1.782 4.554", "O -0.021 0.102 -4.690", "N 0.991 2.181 -0.950", "C 1.428 2.574 -2.315", "C 2.609 1.740 -2.790", "N 2.232 0.349 -3.065", "O -1.580 2.755 0.290", "O -0.958 0.388 1.464", "O -1.724 0.096 -2.442", "H -1.384 0.584 4.557", "H -0.715 -3.114 0.731", "H -3.352 -3.650 1.066", "H -3.552 -1.288 1.560", "H -3.399 -2.028 -0.703", "H 1.731 2.359 -0.261", "H 3.907 -1.367 1.980", "H 3.246 -1.789 -0.296", "H 3.194 0.439 0.552", "H -2.861 0.095 4.007", "H -2.449 -2.690 3.836", "H -1.708 -1.987 6.018", "H -0.119 -2.094 4.219", "H 1.282 -1.651 2.451", "H 0.826 0.192 -4.165", "H 0.145 2.692 -0.639", "H 0.720 1.129 -0.879", "H 1.703 3.638 -2.293", "H 0.566 2.450 -2.984", "H 2.979 2.192 -3.723", "H 3.426 1.823 -2.046", "H 1.899 -0.119 -2.216", "H 3.046 -0.175 -3.389", "H -2.275 2.579 -0.362", "H -1.415 1.880 0.726", "H -0.708 0.071 -3.989", "H -1.303 0.198 2.382", "H -0.989 -0.098 -1.778", "H -2.360 -0.626 -2.332"], "saddle 5": ["O -0.442 0.760 1.010", "Si 0.150 0.735 -0.548", "N -0.840 2.125 -1.074", "Si -1.827 3.122 -0.089", "N -0.537 -0.426 -1.671", "Si -2.112 -0.248 -2.374", "N 1.708 1.419 -0.882", "Si 2.001 3.057 -1.325", "O 1.275 -0.256 -3.930", "N 0.687 -0.419 3.168", "C -0.020 -1.633 3.603", "C 0.212 -2.818 2.676", "N -0.238 -2.562 1.291", "O 2.678 -1.987 -2.113", "O -2.748 -0.662 1.463", "O 1.289 -0.983 0.070", "H 0.048 0.292 1.763", "H -0.799 2.398 -2.055", "H -2.377 4.210 -0.947", "H -1.095 3.773 1.032", "H -2.988 2.416 0.517", "H -0.225 -1.393 -1.592", "H -3.193 0.080 -1.408", "H -2.449 -1.560 -2.990", "H -2.143 0.775 -3.449", "H 2.530 0.823 -0.831", "H 3.478 3.214 -1.434", "H 1.421 3.445 -2.640", "H 1.520 4.048 -0.327", "H 1.697 0.616 -3.956", "H 0.633 -0.200 -3.183", "H 1.694 -0.595 3.123", "H 0.565 0.316 3.867", "H -1.097 -1.404 3.645", "H 0.282 -1.948 4.618", "H 1.287 -3.064 2.640", "H -0.312 -3.691 3.097", "H -0.262 -3.437 0.763", "H -1.193 -2.183 1.283", "H 2.317 -1.430 -2.832", "H 2.192 -1.670 -1.315", "H -3.360 -0.504 0.730", "H -1.971 -0.084 1.265", "H 0.582 -1.724 0.638", "H 1.981 -0.744 0.704"]}, "run_times": ["search by a learned potential (OrbMol-v2) plus a model of solvation (45 atoms): 1,324 s on 32 vCPUs (AMD EPYC).", "convergence of saddles, with the descents to their ends, by B3LYP-D4 in C-PCM water, in PySCF, 7 runs (45 atoms): 1,094 to 3,034 s each on 16 vCPUs (AMD EPYC, Intel Xeon).", "relaxation of the lowest candidates by B3LYP-D4 in C-PCM water, in PySCF, 6 runs (45 atoms): 112 to 1,432 s each on 16 vCPUs (AMD EPYC).", "vibrations by B3LYP-D4 in C-PCM water, in PySCF, 20 runs (45 atoms): 1,400 to 2,463 s each on 32 vCPUs (AMD EPYC, Intel Xeon).", "def2-TZVPD single points in PySCF, in four functionals in SMD water, and in ωB97M-V also in C-PCM and a vacuum, 12 runs (45 atoms): 868 to 1,168 s each on 16 vCPUs (AMD EPYC, Intel Xeon).", "search by a learned potential (OrbMol-v2) plus a model of solvation, 3 runs (17 to 24 atoms): 182 to 1,442 s each on 16 vCPUs (AMD EPYC, Intel Xeon).", "relaxation of the lowest candidates by B3LYP-D4 in C-PCM water, in PySCF, 3 runs (17 to 24 atoms): 159 to 288 s each on 8 vCPUs (AMD EPYC, Intel Xeon).", "vibrations by B3LYP-D4 in C-PCM water, in PySCF, 3 runs (17 to 24 atoms): 153 to 590 s each on 16 vCPUs (AMD EPYC).", "search by a learned potential (OrbMol-v2) plus a model of solvation, 2 runs (3 to 7 atoms): 10 to 22 s each on 4 vCPUs (AMD EPYC).", "relaxation of the lowest candidates by B3LYP-D4 in C-PCM water, in PySCF, 2 runs (3 to 7 atoms): 17 to 19 s each on 4 vCPUs (AMD EPYC).", "vibrations by B3LYP-D4 in C-PCM water, in PySCF, 2 runs (3 to 7 atoms): 7 to 32 s each on 4 vCPUs (AMD EPYC).", "def2-TZVPD single points in PySCF, in four functionals in SMD water, and in ωB97M-V also in C-PCM and a vacuum, 5 runs (3 to 24 atoms): 18 to 461 s each on 4 vCPUs (AMD EPYC)."]}